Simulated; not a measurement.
{"formula": "Tl2MnZr2Se6", "space_group": "C2/m", "property": "electric field gradients and quadrupole couplings", "method": {"name": "r²SCAN+rVV10", "program": "dft", "known_error": "In our tests on 74 crystals, none a known magnet or with a U, 83 quadrupole couplings lay typically 10% from the measured ones, but small ones can be far off, and in four salts with nearly degenerate d orbitals Fe's Mössbauer splittings were mostly 1.6 to 3 times too large."}, "notes": ["The gradients are for atoms at rest. Vzz is the tensor's principal value of largest size. A coupling is the size of eQVzz/h, for the isotope's tabulated quadrupole moment Q (Stone, IAEA, INDC(NDS)-0833, 2021). A site's number counts its element's sites in the structure's order.", "Spin–orbit coupling is left out, which can move the gradients at and beside Tl. In our tests it moved some heavy elements' by next to nothing, and Bi's in Bi₂Se₃ by over half.", "We haven't compared a gradient at Tl with measurement, so the known error doesn't cover it.", "The gradients are those of the magnetic state, whose order, uneven filling of the orbitals or slight distortion can give a site a gradient or an asymmetry that the structure's symmetry forbids. Where it makes a site's atoms differ, the largest is given. An NQR line leaves out the hyperfine field of that order, which would split it.", "The remaining notes are on the crystal's structure and ground state.", "Without a U, the gap in r²SCAN+rVV10 of a compound with moments on an open d shell can be several times too narrow.", "r²SCAN+rVV10 can choose the wrong magnetic order, or give one to a crystal that really has none."], "caution": "Some of these results are doubtful; see the notes after them.", "values": {"sites": {"Tl": {"Vzz_1e21_V_per_m2": -8.52, "asymmetry": 0.28}, "Mn": {"Vzz_1e21_V_per_m2": -0.58, "asymmetry": 0.14, "Vzz_axis": "towards a neighbouring Se", "isotope": "55Mn", "quadrupole_coupling_size_MHz": 4.61, "highest_NQR_line_MHz": 1.38}, "Zr": {"Vzz_1e21_V_per_m2": -1.41, "asymmetry": 0.32, "isotope": "91Zr", "quadrupole_coupling_size_MHz": 6.0, "highest_NQR_line_MHz": 1.77}, "Se1": {"Vzz_1e21_V_per_m2": 2.21, "asymmetry": 0.74}, "Se2": {"Vzz_1e21_V_per_m2": 4.61, "asymmetry": 0.98}}}, "structure": {"cell": {"a": 6.684, "b": 11.551, "c": 8.052, "beta": 105.96}, "sites": [["Tl", "4g", 0, 0.1663, 0], ["Mn", "2c", 0, 0, 0.5], ["Zr", "4h", 0, 0.3324, 0.5], ["Se", "4i", 0.2718, 0, 0.3027], ["Se", "8j", 0.235, 0.1669, 0.6984]], "relaxed_in": "r²SCAN+rVV10", "starting_structure": "a calculated one from the Alexandria database"}, "ground_state": {"method": "r²SCAN+rVV10", "program": "dft", "energy_above_hull_meV_per_atom": 12, "magnetic_order": "antiferromagnetic"}, "notes_on_the_results": {"notes": ["By Löwdin's projections, Mn's d orbitals hold 5.36 electrons, and dxy + dx²−y² − (dxz + dyz)/2 − dz² is −0.01, with z along the axis of Vzz. These counts move charge from anions to cations, so they compare only between sites with like neighbours, and to about 0.03 electron. A positive imbalance makes Vzz more positive, but uneven p orbitals, which aren't counted, often outweigh it.", "Where the asymmetry is near 1, Vzz's sign and axis say little."]}, "run_times": {"this_property": ["r²SCAN+rVV10 single point with electric field gradients (22 atoms, 90 k-points, spin-polarised): 3.0 min on 16 vCPUs (Intel Xeon).", "r²SCAN+rVV10 single point (22 atoms, 90 k-points, spin-polarised): 3.9 min on 16 vCPUs (Intel Xeon).", "Together these used 1.8 vCPU-hours."]}}